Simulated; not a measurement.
{"formula": "SrFePtO6", "space_group": "P312", "property": "electric field gradients and quadrupole couplings", "method": {"name": "r²SCAN", "program": "dft", "known_error": "In our tests on 74 crystals, none a known magnet or with a U, 83 quadrupole couplings lay typically 10% from the measured ones, but small ones can be far off, and in four salts with nearly degenerate d orbitals Fe's Mössbauer splittings were mostly 1.6 to 3 times too large."}, "notes": ["The gradients are for atoms at rest. Vzz is the tensor's principal value of largest size. A coupling is the size of eQVzz/h, for the isotope's tabulated quadrupole moment Q (Stone, IAEA, INDC(NDS)-0833, 2021).", "Spin–orbit coupling is left out, which can move the gradients at and beside Pt. In our tests it moved some heavy elements' by next to nothing, and Bi's in Bi₂Se₃ by over half.", "The remaining notes are on the crystal's structure and ground state.", "With spin–orbit coupling a gap in r²SCAN is usually too narrow, so it needn't be nearer the real one than the gap without.", "r²SCAN can choose the wrong magnetic order, or give one to a crystal that really has none."], "caution": "Some of these results are doubtful; see the notes after them.", "structure": {"cell": {"a": 5.059, "c": 5.377}, "sites": [["Sr", "1a", 0, 0, 0], ["Fe", "1d", "1/3", "2/3", 0.5], ["Pt", "1f", "2/3", "1/3", 0.5], ["O", "6l", 0.0181, 0.3837, 0.6938]], "relaxed_in": "r²SCAN", "starting_structure": "a calculated one from the Alexandria database"}, "values": {"sites": {"Sr": {"Vzz_1e21_V_per_m2": -6.62, "asymmetry": 0.11, "isotope": "87Sr", "quadrupole_coupling_size_MHz": 48.8, "highest_NQR_line_MHz": 8.13}, "Fe": {"Vzz_1e21_V_per_m2": 2.25, "asymmetry": 0.35}, "Pt": {"Vzz_1e21_V_per_m2": null}, "O": {"Vzz_1e21_V_per_m2": -8.39, "asymmetry": 0.86, "isotope": "17O", "quadrupole_coupling_size_MHz": 5.19, "highest_NQR_line_MHz": 1.4}}}, "ground_state": {"method": "r²SCAN", "program": "dft", "energy_above_hull_meV_per_atom": 51, "magnetic_order": "antiferromagnetic", "kind_of_order_is_decided_in_this_method": false}, "notes_on_the_results": {"notes": ["In 10²¹ V/m², Vzz comes out as −8.72 (asymmetry 0.52) at Pt. That isn't given as a value, since it's what is left of large parts that cancel, on which our codes have disagreed.", "By Löwdin's projections, O's p orbital along the axis of Vzz holds 1.74 electrons, and the two across it 1.56 each on average. These counts move charge from anions to cations, so they compare only between sites with like neighbours, and to about 0.03 electron. In our tests an imbalance of under 0.2 electron followed the gradient poorly.", "The gradients are those of the magnetic state, whose order, uneven filling of the orbitals or slight distortion can give a site a gradient or an asymmetry that the structure's symmetry forbids. Where it makes a site's atoms differ, the largest is given. Vzz runs from −8.39 to +6.71 at O. An NQR line leaves out the hyperfine field of that order, which would split it.", "Where the asymmetry is near 1, Vzz's sign and axis say little.", "The remaining notes are on the crystal's structure and ground state.", "The magnetic order is undecided, since the states that were compared may fill their orbitals differently.", "In its magnetic order, a distortion strains the crystal by up to 0.9% and shifts atoms by up to 0.01 Å, which is averaged out in the structure that is given.", "Without a U, the gap in r²SCAN of a compound with moments on an open d shell can be several times too narrow."]}, "run_times": {"this_property": ["r²SCAN single point with electric field gradients (18 atoms, 500 k-points, spin-polarised): 2.2 min on 16 vCPUs (AMD EPYC).", "r²SCAN single point (18 atoms, 500 k-points, spin-polarised): 3.6 min on 16 vCPUs (AMD EPYC).", "Together these used 93 vCPU-minutes."]}}